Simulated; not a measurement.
{"formula": "ZnSeO4", "space_group": "Cmcm", "property": "refractive index and optical absorption", "method": {"name": "r²SCAN by independent particles, moved to HSE06's gap, without excitons, local fields, phonons or spin–orbit coupling", "program": "dft", "known_error": "In our tests on 54 crystals with direct gaps over 1.2 eV, it missed the refractive index measured below the gap by 3% on average, while Abbe numbers were about a quarter too high, and absorption near the edge was often only half the measured."}, "notes": ["The remaining notes are on the crystal's structure and ground state.", "The gap in r²SCAN is typically 20 to 30% too narrow, by our tests."], "values": {"refractive_index_at_long_wavelengths": 1.82, "electronic_permittivity": 3.32, "refractive_index_at_589_nm": 1.85, "refractive_index_at_589_nm_by_polarisation": {"along a": 1.84, "along b": 1.84, "along c": 1.86}, "birefringence_at_long_wavelengths": 0.023, "birefringence_at_589_nm": 0.02, "abbe_number": 43, "onset_of_direct_absorption_at_1_per_μm_eV": 4.96, "onset_above_band_gap_eV": 0.72, "onset_of_direct_absorption_at_10_per_μm_eV": 5.78, "direct_absorption_at_589_nm_per_μm": 0, "efficiency_of_an_ideal_solar_cell_0.5_μm_thick_by_direct_absorption_percent": 0.0}, "structure": {"cell": {"a": 5.482, "b": 8.143, "c": 6.526}, "sites": [["Zn", "4a", 0, 0, 0], ["Se", "4c", 0, 0.3509, 0.25], ["O", "8f", 0, 0.2437, 0.0391], ["O", "8g", 0.2456, 0.4723, 0.25]], "relaxed_in": "r²SCAN", "starting_structure": "a calculated one from the Open Quantum Materials Database"}, "ground_state": {"method": "r²SCAN", "program": "dft", "energy_above_hull_meV_per_atom": 0, "magnetic_order": "none"}, "notes_on_the_results": {"notes": ["Every transition is moved up by 1.29 eV, which makes the least direct gap 4.58 eV, as in HSE06. The band gap in HSE06 is 4.24 eV, and without phonons nothing is absorbed between the two.", "The transition across r²SCAN's least direct gap, at Γ, is weak: its Kane energy 2|p|²/m is 0.45 eV, as a mean over polarisations (1.4 along a, 0.00 along b and 0.00 along c). That is summed over the 2 transitions within about 0.03 eV of the lowest. The first transition at that point whose mean Kane energy is 1 eV or more lies 0.89 eV higher.", "Direct absorption that is under 1 per μm, but can still matter in a thick piece, begins at the least direct gap of 4.58 eV.", "Some polarisation reaches 1 per μm at 4.63 eV, and at 5.47 eV all of them do, a spread of 0.84 eV. By axis, it is first reached at 4.63 eV along a, 5.47 eV along b and 5.47 eV along c.", "Up to 12 eV, the mean ε₂, smoothed, has peaks of 2.8 at 7.3 eV and 4.7 at 10.1 eV.", "The onsets share the error of HSE06's gap. In our tests on crystals other than halides to which it gave 4 to 6 eV, HSE06 missed 14 measured band gaps by 0.4 eV on average, nearly always too narrow, and 28 edges of absorption by as much, either way."]}, "run_times": {"this_property": ["HSE06 single point with band energies (12 atoms, 84 k-points, bands at 5 k-points): 15 s on 16 vCPUs (AMD EPYC).", "r²SCAN single point with independent-particle optics, 2 runs (12 atoms, 128 k-points): 12 s (1 k-point for the optics, 19 empty bands) and 3.0 min (34 empty bands) on 4 vCPUs (AMD EPYC).", "Together these used 17 vCPU-minutes."]}}